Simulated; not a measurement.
{"formula": "Y2GeTe4", "space_group": "C2/m", "property": "phonon spectrum", "method": {"name": "harmonic phonons by finite displacements in r²SCAN+rVV10", "program": "The DFT code for the forces and phonopy 4.13 for the interpolation, with our own scripts for the force constants and sums", "known_error": "In our tests of r²SCAN on insulators without moments, the highest optical frequency at Γ, without any longitudinal shift, was typically 1.3% from the measured one (91 crystals) and the entropy at 298 K 1.2% (62), with nine in ten within about 6 and 4%, but one soft polar mode was 30% too low."}, "notes": ["The force constants are from frozen waves at 6 distinct wavevectors, on a superlattice that is at least 8 Å across.", "The LO–TO splitting is from Born charges and ε∞ found by perturbation theory with r²SCAN.", "The optical frequencies at Γ are without the shift of the longitudinal modes.", "On a superlattice under 10 Å across the displacements may be off by 5% or more, since it has few of the long waves on which they rest.", "The sums over the modes are given whether or not the crystal survives to each temperature, and leave out anharmonicity and thermal expansion.", "An instability between the calculated wavevectors could be missed, as could a weak one to a uniform strain.", "The Debye temperature is that of a Debye spectrum with the same mean frequency, and can lie far from the usual one, which rests on the sound waves.", "The dispersion's lines are in the reciprocal axes of the conventional cell, and run from Γ up to the wave that doubles the primitive cell. A point with * is interpolated, which is least sure for the lowest branches, and can make a real mode imaginary. At ζ = 0 the longitudinal modes have their shift for that direction. On a superlattice under 10 Å across, a low mode with * can be off by half or more, as one was in our test of HfVGe.", "Wavevectors q are in the reciprocal axes of the conventional cell.", "The values leave out spin–orbit coupling.", "The remaining notes are on the crystal's structure and ground state.", "Without spin–orbit coupling, a narrow gap in r²SCAN+rVV10 of a compound of Sb, Te, Hg or Tl can be too wide as well as too narrow.", "With spin–orbit coupling a gap in r²SCAN+rVV10 is usually too narrow, so it needn't be nearer the real one than the gap without."], "values": {"has_imaginary_modes": false, "highest_frequency_cm-1": 199, "optical_frequencies_at_gamma_cm-1": [41, 58, 62, 73, 81, 82, 86, 103, 107, 107, 119, 120, 135, 137, 141, 152, 184, 186], "highest_longitudinal_frequency_at_gamma_cm-1": 199, "frequencies_at_zone_boundary_cm-1": {"q = (1, 0, 1/2)": [16, 24, 57, 58, 60, 60, 69, 71, 92, 93, 101, 105, 108, 120, 126, 135, 138, 160, 162, 180, 183], "q = (0, 0, 1/2)": [35, 38, 42, 44, 48, 63, 70, 72, 84, 94, 102, 103, 104, 118, 122, 137, 137, 155, 160, 184, 193], "q = (1/2, 1/2, 0)": [36, 54, 55, 68, 72, 76, 80, 81, 87, 96, 103, 103, 109, 117, 117, 147, 147, 152, 152, 171, 177], "q = (1, 0, 0)": [39, 40, 45, 51, 56, 59, 64, 76, 92, 101, 102, 102, 113, 122, 130, 135, 136, 143, 162, 181, 198], "q = (1/2, 1/2, 1/2)": [42, 52, 54, 63, 64, 72, 83, 84, 88, 100, 101, 105, 107, 118, 120, 136, 141, 148, 149, 182, 184]}, "dispersion_cm-1": {"(ζ, 0, 0)": {"ζ = 0": [0, 0, 0, 41, 58, 62, 81, 82, 86, 98, 103, 107, 116, 120, 135, 137, 141, 152, 153, 184, 196], "ζ = 1/4*": [13, 15, 19, 42, 58, 62, 80, 83, 86, 90, 103, 111, 116, 120, 135, 137, 141, 146, 157, 183, 197], "ζ = 1/2*": [24, 28, 37, 44, 58, 63, 74, 78, 88, 89, 103, 110, 117, 120, 135, 137, 139, 141, 160, 182, 197], "ζ = 3/4*": [33, 39, 43, 50, 56, 63, 63, 77, 91, 95, 103, 106, 116, 121, 133, 135, 136, 142, 162, 181, 198], "ζ = 1": [39, 40, 45, 51, 56, 59, 64, 76, 92, 101, 102, 102, 113, 122, 130, 135, 136, 143, 162, 181, 198]}, "(0, ζ, 0)": {"ζ = 0": [0, 0, 0, 58, 61, 62, 73, 81, 82, 99, 103, 107, 107, 119, 120, 137, 141, 152, 184, 184, 186], "ζ = 1/4*": [22, 39, 52, 65, 72, 74, 81, 82, 84, 96, 98, 103, 104, 112, 121, 141, 149, 154, 170, 171, 183], "ζ = 1/2*": [39, 53, 56, 69, 72, 75, 76, 85, 90, 94, 101, 105, 110, 112, 123, 147, 147, 151, 153, 174, 175], "ζ = 3/4*": [46, 48, 52, 53, 69, 74, 81, 86, 93, 94, 100, 108, 109, 119, 120, 144, 144, 152, 161, 171, 176], "ζ = 1": [39, 40, 45, 51, 56, 59, 64, 76, 92, 101, 102, 102, 113, 122, 130, 135, 136, 143, 162, 181, 198]}, "(0, 0, ζ)": {"ζ = 0": [0, 0, 0, 41, 58, 62, 80, 82, 86, 89, 103, 107, 110, 120, 120, 135, 137, 152, 177, 184, 198], "ζ = 1/8*": [11, 13, 20, 41, 57, 62, 79, 83, 85, 88, 103, 103, 108, 121, 123, 135, 137, 151, 174, 184, 198], "ζ = 1/4*": [22, 25, 38, 39, 53, 59, 77, 79, 85, 90, 101, 103, 105, 122, 125, 136, 137, 151, 169, 183, 197], "ζ = 3/8*": [31, 35, 38, 45, 54, 56, 73, 75, 84, 93, 102, 103, 104, 121, 123, 136, 137, 153, 163, 184, 195], "ζ = 1/2": [35, 38, 42, 44, 48, 63, 70, 72, 84, 94, 102, 103, 104, 118, 122, 137, 137, 155, 160, 184, 193]}}, "density_of_states": {"bin_width_cm-1": 10, "percent_of_modes": [0, 0, 1, 3, 6, 7, 7, 8, 9, 9, 9, 7, 4, 4, 8, 5, 3, 5, 4, 1]}, "mean_frequency_cm-1": 103, "mean_frequency_by_element_cm-1": {"Y": 128, "Ge": 87, "Te": 95}, "debye_temperature_of_the_mean_frequency_K": 198, "widest_gap_cm-1": 0, "zero_point_energy_meV_per_atom": 19.2, "vibrational_free_energy_meV_per_atom": {"50 K": 18, "100 K": 10, "200 K": -19, "298 K": -60, "600 K": -231, "1000 K": -518}, "vibrational_entropy_J_per_K_mol_atoms": {"50 K": 8.1, "100 K": 19.9, "200 K": 35.4, "298 K": 45.0, "600 K": 62.3, "1000 K": 75.0}, "isochoric_heat_capacity_J_per_K_mol_atoms": {"50 K": 13.1, "100 K": 20.5, "200 K": 23.7, "298 K": 24.4, "600 K": 24.8, "1000 K": 24.9}, "isochoric_specific_heat_at_298_K_J_per_g_K": 0.224, "mean_on_site_force_constant_N_per_m": {"Y": 98, "Ge": 38, "Te": 77}, "rms_displacement_along_one_axis_at_298_K_Å": {"Y": 0.113, "Ge": 0.155, "Te": 0.108}, "rms_displacement_along_one_axis_at_0_K_Å": {"Y": 0.044, "Ge": 0.057, "Te": 0.041}, "rms_displacement_by_axis_at_298_K_Å": {"Y": {"a": 0.126, "b": 0.105, "c": 0.102}, "Ge": {"a": 0.151, "b": 0.167, "c": 0.154}, "Te": {"a": 0.111, "b": 0.107, "c": 0.108}}}, "structure": {"cell": {"a": 15.7, "b": 4.319, "c": 7.574, "beta": 117.35}, "sites": [["Y", "4i", 0.2629, 0, 0.2776], ["Ge", "2a", 0, 0, 0], ["Te", "4i", 0.1155, 0, 0.4425], ["Te", "4i", 0.371, 0, 0.0257]], "relaxed_in": "r²SCAN+rVV10", "starting_structure": "a calculated one from the Alexandria database"}, "ground_state": {"method": "r²SCAN+rVV10", "program": "dft", "energy_above_hull_meV_per_atom": 72, "magnetic_order": "none"}, "notes_on_the_results": {"notes": ["The zone's boundary is listed only where a wave doubles the cell. The softest mode there has 44% of its kinetic energy on Te, 37% on Ge and 18% on Y, and moves the atoms mostly along b. Ge moves furthest.", "The spectrum has no gap wider than 6 cm⁻¹."]}, "run_times": {"this_property": ["r²SCAN+rVV10 single point, 17 runs (7 atoms, 96 k-points): 11 to 14 s each on 4 vCPUs (AMD EPYC), summing to 3.5 min.", "r²SCAN+rVV10 single point, 48 runs (14 atoms, 48 k-points): 8 to 30 s each on 16 vCPUs, summing to 11 min.", "r²SCAN DFPT permittivity and Born charges with their ground state (7 atoms, 96 k-points, further k-points of its own for the field's response): 31 s on 16 vCPUs (AMD EPYC).", "phonopy, phonon spectrum and thermal properties from given force constants (7 atoms): 3 s on 4 vCPUs (AMD EPYC).", "phonopy, phonon density of states from given force constants (7 atoms): 2 s on 4 vCPUs (AMD EPYC).", "phonopy, phonon dispersion from given force constants (7 atoms): 2 s on 4 vCPUs (AMD EPYC).", "Together these used 3.2 vCPU-hours."]}}